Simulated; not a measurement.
{"formula": "Y2CuInTe4", "space_group": "Cmcm", "property": "relaxed structure and formation energy", "method": {"name": "r²SCAN+rVV10", "program": "our DFT code"}, "notes": ["A learned potential took the relaxation's first steps, and DFT finished it. No distortion of lower symmetry was looked for, except any that an order of spins or orbitals brings, so the crystal may be unstable against one.", "The values with spin–orbit coupling rest on a further run, with no atom moved. All the others leave it out. In our tests on six compounds, our DFT code and VASP differed by 0.01 eV per atom on average in the coupling's effect on the formation energy.", "The hull is built from a list of measured and predicted phases of these elements, in the same method. Most of those were relaxed by a learned potential and then loosely by DFT, which in a few left the potential's cell as it was.", "In our tests the cohesive energies of 22 transition metals missed by 0.4 eV per atom on average, and a compound carries its elements' errors in proportion.", "A label such as Te1 counts that element's sites, in the structure's order.", "Our list of phases has no other structure of this formula, so none was compared.", "r²SCAN+rVV10 puts Cu's and Ag's filled d levels too high, so such a compound's gap is typically 0.6 to 1.1 eV too narrow, and can close."], "caution": "Some of these results are doubtful; see the notes after them.", "structure": {"cell": {"a": 4.31, "b": 14.752, "c": 15.129}, "sites": [["Y", "8f", 0, 0.3644, 0.0661], ["Cu", "4c", 0, 0.843, 0.25], ["In", "4c", 0, 0.1135, 0.25], ["Te", "4a", 0, 0, 0], ["Te", "4c", 0, 0.4439, 0.25], ["Te", "8f", 0, 0.2721, 0.6176]], "relaxed_in": "r²SCAN+rVV10", "before_relaxation": {"source": "a calculated one from the Alexandria database", "space_group": "Cmcm", "cell": {"a": 4.338, "b": 14.948, "c": 15.287}, "sites": [["Y", "8f", 0, 0.3651, 0.0669], ["Cu", "4c", 0, 0.8432, 0.25], ["In", "4c", 0, 0.1156, 0.25], ["Te", "4a", 0, 0, 0], ["Te", "4c", 0, 0.4441, 0.25], ["Te", "8f", 0, 0.2709, 0.6164]]}}, "values": {"formation_energy_eV_per_atom": -1.1, "energy_above_hull_meV_per_atom": 62, "cohesive_energy_eV_per_atom": 4.29, "band_gap_eV": 0.47, "gap_is_direct": false, "least_direct_gap_eV": 0.89, "density_g_per_cm3": 5.98, "volume_Å3_per_atom": 30.06, "magnetic_order": "none", "formation_energy_with_spin_orbit_eV_per_atom": -1.09, "band_gap_with_spin_orbit_eV": 0.44, "least_direct_gap_with_spin_orbit_eV": 0.84, "dimensions_of_bonding": 3, "is_polar": false, "nearest_neighbours_Å": {"Cu–Te": 2.62, "Y–Te": 3.02, "In–Te": 3.3}, "neighbours": {"Y": "6 Te at 3.02 to 3.11 Å [YTe₆ octahedron, angles 86 to 93°]", "Cu": "4 Te (2 at 2.62 and 2 at 2.63 Å) [CuTe₄ tetrahedron, angles 99 to 112°]", "In": "6 Te (2 at 3.30 and 4 at 3.39 Å) [InTe₆ trigonal prism]", "Te1": "4 Y at 3.11 Å", "Te2": "2 Cu at 2.62 Å (111° apart), 2 Y at 3.02 Å and 2 In at 3.30 Å", "Te3": "1 Cu at 2.63 Å, 3 Y (2 at 3.05 and 1 at 3.09 Å) and 2 In at 3.39 Å"}, "shortest_distances_of_other_pairs_Å": {"Y–Cu": 3.53, "Cu–In": 3.99}, "lowest_mixture_of_other_formulas": [{"formula": "Y2Te3", "space_group": "Fddd", "share_of_atoms": 0.625, "formation_energy_eV_per_atom": -1.685, "structure_is_from": "the Materials Project"}, {"formula": "InTe", "space_group": "R3m", "share_of_atoms": 0.25, "formation_energy_eV_per_atom": -0.439, "structure_is_by_analogy": true}, {"formula": "Cu", "share_of_atoms": 0.125}], "energy_above_that_mixture_meV_per_atom": 62}, "notes_on_the_results": {"notes": ["With a gap as narrow as this crystal's, r²SCAN+rVV10 can put the wrong valley lowest, as it does in Ge.", "Through its 6 Te, Y shares edges with 5 Y, 2 Cu and 1 In, and corners with 3 Y (Y–Te–Y 134 to 180°), 1 Cu and 6 In. Through its 4 Te, Cu shares edges with 4 Y and 3 In, and corners with 2 Y, 2 Cu (Cu–Te–Cu 111°) and 2 In. Through its 6 Te, In shares faces with 2 In, edges with 2 Y and 3 Cu, and corners with 12 Y and 2 Cu.", "The formation energy is relative to hcp Y (ferromagnetic in r²SCAN+rVV10, unlike the real metal; the moments lower that metal by about 40 meV per Y atom), fcc Cu, fcc In and trigonal Te.", "No moments survive from a start with parallel spins.", "The band gap is indirect, from Γ to the zone-boundary point k = (0, 1, 0). The least direct gap lies at Γ. Here k is in the reciprocal axes of the conventional cell."], "on_the_method": {"known_error": "On compounds with a large volume per atom in our tests, it missed measured formation enthalpies by 0.06 eV per atom and volumes by 1.7% on average. Its competing phases and elements may have used any of our builds. Put on one zero, their energies agreed within 0.13 meV per atom in nine of ten, but about one magnetic run in fifty ended in another state."}}, "run_times": {"relaxation_and_ground_state": ["The learned potential PET-MAD, first guess at the structure, which DFT may not use (16 atoms): 12 s on 4 vCPUs (AMD EPYC).", "Our DFT code, r²SCAN+rVV10 single point, 2 runs (16 atoms, 24 k-points): 17 s and 35 s (spin-polarised) on 4 vCPUs (AMD EPYC).", "Our DFT code, r²SCAN+rVV10 single point (16 atoms, 96 k-points): 11 s on 16 vCPUs (AMD EPYC).", "Our DFT code, r²SCAN+rVV10 relaxation, 2 runs (16 atoms): 14 s (80 k-points, 2 steps) and 21 s (48 k-points, 6 steps) on 16 vCPUs (AMD EPYC).", "Our DFT code, r²SCAN+rVV10 single point with band energies, 2 runs (16 atoms, 54 k-points): 14 s (bands at 28 k-points) and 21 s (bands at 70 k-points) on 16 vCPUs (AMD EPYC).", "Our DFT code, r²SCAN+rVV10 single point with band energies (16 atoms, 54 k-points, bands at 6 k-points): 24 s on 4 vCPUs (AMD EPYC).", "Our DFT code, r²SCAN+rVV10+SOC single point with band energies (16 atoms, 24 k-points, bands at 10 k-points): 23 s on 16 vCPUs (AMD EPYC).", "Together these used 34 vCPU-minutes."]}}